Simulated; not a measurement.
{"material": "amorphous SiO₂/largely crystalline HfO₂ with an oxide layer of 75% Y and 25% Sr", "family": "dipole layers between amorphous silica and largely crystalline hafnia", "design": {"dopant": "Sr", "codopant": "Y", "share": 75}, "added_cations_1e14_per_cm2": {"Sr": 1.81, "Y": 5.44}, "method": "Learned potentials made this structure. NEP89 quenched the two films, and PET-MAD relaxed them, and then, with every mass set to 25 u, melted the middle of the stack at 5000 K, held it at 3200 K for 4.5 ps, cooled it to 1400 K in 9 ps and then to 100 K, and relaxed it. r²SCAN at 500 eV (PAW, Γ point, dipole correction) then relaxed it for up to 12 steps, towards 0.12 eV/Å. Atoms tagged 0 stayed where the potentials put them, and those tagged 2 moved as one body. The undoped stacks' and crystalline oxides' values were calculated beforehand in the DFT code, with the same PAW files. A threshold shift is the vacuum step of a blank, which is the same stack with a layer of HfO₂, less this stack's.", "check_against_measurements": "This method missed its check: for six elements, differences between mean shifts were 0.32 V off, where 0.25 was allowed and predicting no change gives 0.44. That supports a large change's direction, and not its size. The other quantities are unchecked. Measured with Sr alone, in other stacks: the most negative of five caps of unknown dose (Kirsch et al., Applied Physics Letters, 2008), whose shifts were 0.25 to 0.6 V in size (Sivasubramani et al., VLSI Symposium 2007). Measured with Y alone, in other stacks: −0.14 V for 0.1 nm of its oxide, and −0.22 V for 0.7 nm (Zheng et al., IEEE Transactions on Electron Devices, 2022).", "limits": "There is no silicon channel, gate metal or fixed charge, and the layer was put at the interface by hand. The potentials have no explicit long-range electrostatics. PET-MAD's energies favour large dipoles more than r²SCAN's do, so it probably exaggerates differences between layers. The slab's free faces can set its gap. The melt's height is fixed by an assumed volume for each oxide, which the added thickness mostly repeats.", "note": "This is one small glass. Its step scatters from glass to glass by 0.6 to 1.2 V, depending on the layer, so only the mean of many is a prediction. A state's shares are as the DFT code divides it among the atoms, and another division would give other shares.", "zero_of_the_shifts": "The blank only adds HfO₂ to HfO₂, which should shift nothing, yet its vacuum step lies 0.26 ± 0.05 V from that of the stack with no layer, for an unknown cause. So the zero of these shifts is unsure by about that much, and those from the blank were mostly more negative than the measured ones.", "threshold_shift_of_all_cells_V": {"mean": -0.587, "standard_error": 0.08, "cells": 128, "mean_from_the_stack_with_no_layer": -0.322}, "r2SCAN": {"vacuum_step_hafnia_less_silica_eV": -0.828, "slab_gap_eV": 4.334, "highest_filled_state_shares": {"Si": 0.0, "O": 0.94, "Hf": 0.04, "Y": 0.02, "Sr": 0.0}, "lowest_empty_state_shares": {"Si": 0.05, "O": 0.51, "Hf": 0.36, "Y": 0.06, "Sr": 0.02}, "threshold_shift_V": -1.013, "largest_force_left_eV_per_angstrom": 0.111, "dopants": {"Sr": {"effective_coordination_number": 4.49, "oxygen_bond_angstrom": 2.498, "share_of_its_oxygens_on_Si": 0.7, "share_of_its_oxygens_on_Hf": 0.2}, "Y": {"effective_coordination_number": 5.33, "oxygen_bond_angstrom": 2.278, "share_of_its_oxygens_on_Si": 0.48, "share_of_its_oxygens_on_Hf": 0.52}}, "Si_O_Si_bridges": 42, "oxygens_on_one_Si": 12, "O_O_bonds": 0}, "structure_from_the_learned_potentials": {"cell_angstrom": [10.5, 10.5, 29.0], "elements": "Si O O O O Si Si O O O Si O Si O O Si Si O Si Si O O O O O O O Si O O Si O O O O O O O Si O Si Si O O Si O Si O O O O Si O O O O Si O O O Si O O Si O O Si O O Si Si Si O O O O Hf O O Hf Hf O O O O O Hf O O O O O Hf O O O Hf O O O O O O Hf O O Hf Hf Hf O O O O O Hf O O Hf Hf Hf O O Hf O O Hf O O O O Hf Hf O O Hf O Hf O Hf Hf O Hf Hf O O O O Y O Y O Sr O O O Y O Y Y O Sr O Y", "tags": "1111101001001000110101010100110100111100100110101001001000011110010110111121112112111211121211222122111121221212211111122222212121221122221222221111111111111111111", "positions_angstrom": [[0.115, 4.485, 15.12], [5.228, 0.646, 14.62], [0.899, 8.83, 11.639], [0.243, 3.606, 11.727], [6.844, 3.806, 15.002], [1.683, 9.349, 5.756], [9.161, 6.88, 9.454], [3.358, 4.165, 8.352], [4.925, 0.256, 5.514], [8.663, 8.142, 10.275], [9.61, 0.079, 5.941], [5.833, 0.377, 7.981], [5.072, 2.354, 10.469], [0.012, 7.313, 8.633], [5.95, 8.423, 5.185], [5.747, 9.278, 8.251], [7.372, 2.484, 9.609], [4.623, 2.643, 11.975], [7.364, 8.308, 6.029], [7.729, 4.748, 14.098], [2.105, 6.207, 7.6], [1.085, 5.799, 15.178], [8.967, 1.576, 5.763], [0.79, 6.193, 12.261], [4.511, 8.769, 7.305], [3.297, 8.778, 10.879], [7.072, 8.589, 7.612], [4.584, 9.181, 5.711], [6.48, 1.361, 10.528], [5.992, 3.399, 9.514], [1.116, 0.447, 8.062], [8.568, 3.049, 10.49], [8.209, 4.13, 6.453], [3.106, 8.949, 5.033], [8.285, 3.806, 12.854], [2.961, 4.82, 13.585], [5.522, 8.682, 9.706], [9.172, 5.23, 14.767], [8.014, 2.541, 6.685], [8.266, 6.064, 8.353], [9.261, 2.857, 11.93], [0.682, 6.831, 7.228], [0.907, 7.991, 6.15], [9.155, 1.305, 12.354], [4.461, 7.712, 10.474], [1.533, 2.036, 8.047], [0.41, 5.137, 11.11], [8.243, 2.182, 8.257], [1.6, 5.041, 10.029], [2.145, 10.183, 7.068], [6.48, 2.259, 6.277], [2.067, 9.839, 11.0], [10.131, 0.107, 7.498], [10.202, 5.732, 6.572], [7.023, 6.18, 13.63], [7.892, 6.78, 5.86], [8.597, 5.654, 6.804], [3.987, 2.076, 7.087], [8.492, 9.428, 5.621], [2.667, 1.286, 14.842], [2.601, 6.044, 14.544], [3.78, 6.495, 9.629], [9.549, 5.656, 10.473], [5.31, 1.259, 6.718], [0.48, 10.253, 5.062], [3.717, 1.927, 9.649], [3.064, 2.584, 8.285], [1.393, 10.401, 9.608], [5.293, 7.139, 11.739], [2.675, 5.5, 8.92], [6.233, 7.528, 13.036], [0.885, 7.688, 12.867], [9.02, 8.266, 18.112], [7.109, 5.47, 20.277], [1.884, 9.304, 22.153], [8.924, 5.665, 18.175], [7.114, 9.287, 18.31], [6.945, 8.445, 16.429], [8.882, 9.304, 22.151], [3.609, 9.392, 18.549], [1.859, 6.933, 19.853], [3.634, 8.978, 23.966], [3.641, 5.439, 20.309], [1.912, 5.534, 18.35], [2.654, 0.694, 18.024], [1.88, 1.331, 21.951], [0.092, 4.457, 18.518], [0.092, 5.431, 20.321], [5.24, 5.441, 18.219], [5.383, 4.052, 22.151], [3.841, 9.309, 16.297], [8.884, 4.056, 22.155], [5.305, 6.713, 19.835], [3.686, 0.13, 20.289], [3.633, 1.285, 23.906], [0.132, 6.537, 23.916], [3.635, 10.417, 22.435], [2.27, 7.598, 13.764], [7.133, 6.536, 23.911], [1.884, 4.056, 22.15], [7.102, 7.946, 19.817], [1.808, 8.498, 18.35], [7.023, 2.661, 20.096], [5.42, 1.527, 19.785], [0.136, 3.726, 23.965], [3.61, 7.973, 20.089], [5.383, 7.831, 23.541], [0.132, 10.419, 22.436], [5.033, 7.752, 16.148], [7.132, 3.726, 23.967], [0.188, 0.454, 20.07], [0.132, 8.979, 23.964], [8.881, 1.332, 21.955], [3.699, 2.75, 19.943], [3.618, 4.178, 18.415], [5.409, 2.786, 18.066], [1.335, 2.89, 18.734], [8.657, 1.452, 19.875], [8.875, 6.891, 19.808], [8.882, 7.832, 23.542], [8.884, 6.583, 21.957], [3.634, 6.536, 23.913], [5.382, 2.58, 23.541], [5.381, 1.331, 21.955], [0.133, 1.286, 23.908], [2.115, 1.495, 19.847], [7.131, 8.977, 23.966], [3.118, 3.207, 16.758], [5.381, 6.579, 21.958], [8.591, 0.236, 18.306], [8.883, 2.58, 23.541], [1.882, 7.833, 23.545], [7.033, 0.123, 20.314], [5.157, 8.094, 14.131], [0.134, 5.171, 22.442], [5.384, 9.302, 22.149], [3.634, 5.169, 22.44], [7.134, 1.285, 23.912], [0.01, 9.571, 18.442], [7.134, 5.168, 22.44], [1.882, 6.583, 21.96], [1.883, 2.581, 23.537], [7.134, 10.419, 22.438], [3.633, 3.727, 23.965], [5.161, 8.068, 18.197], [2.466, 0.401, 12.146], [0.662, 3.196, 14.33], [3.594, 9.92, 14.069], [10.059, 8.219, 13.589], [7.163, 4.165, 18.479], [10.454, 3.844, 16.585], [6.627, 1.878, 13.309], [7.273, 8.724, 12.797], [0.313, 10.414, 16.731], [5.443, 0.15, 18.196], [4.47, 1.454, 16.489], [3.668, 6.351, 15.704], [1.232, 1.882, 16.424], [9.039, 9.427, 11.93], [9.162, 3.063, 18.856], [9.101, 7.59, 15.74], [0.082, 7.989, 20.093], [2.522, 2.727, 13.147]]}, "structure_after_r2SCAN": {"cell_angstrom": [10.5, 10.5, 29.0], "elements": "Si O O O O Si Si O O O Si O Si O O Si Si O Si Si O O O O O O O Si O O Si O O O O O O O Si O Si Si O O Si O Si O O O O Si O O O O Si O O O Si O O Si O O Si O O Si Si Si O O O O Hf O O Hf Hf O O O O O Hf O O O O O Hf O O O Hf O O O O O O Hf O O Hf Hf Hf O O O O O Hf O O Hf Hf Hf O O Hf O O Hf O O O O Hf Hf O O Hf O Hf O Hf Hf O Hf Hf O O O O Y O Y O Sr O O O Y O Y Y O Sr O Y", "tags": "1111101001001000110101010100110100111100100110101001001000011110010110111121112112111211121211222122111121221212211111122222212121221122221222221111111111111111111", "positions_angstrom": [[-0.051, 4.489, 15.076], [4.987, 0.722, 14.593], [0.833, 8.848, 11.645], [0.211, 3.595, 11.715], [6.711, 3.841, 14.91], [1.683, 9.349, 5.756], [9.159, 6.87, 9.454], [3.358, 4.165, 8.352], [4.925, 0.256, 5.514], [8.648, 8.118, 10.292], [9.61, 0.079, 5.941], [5.833, 0.377, 7.981], [5.067, 2.356, 10.478], [0.012, 7.313, 8.633], [5.95, 8.423, 5.185], [5.747, 9.278, 8.251], [7.363, 2.473, 9.613], [4.597, 2.641, 11.974], [7.364, 8.308, 6.029], [7.612, 4.789, 14.029], [2.105, 6.207, 7.6], [0.963, 5.758, 15.139], [8.967, 1.576, 5.763], [0.69, 6.196, 12.232], [4.511, 8.769, 7.305], [3.249, 8.792, 10.887], [7.072, 8.589, 7.612], [4.584, 9.181, 5.711], [6.466, 1.345, 10.519], [5.997, 3.404, 9.53], [1.116, 0.447, 8.062], [8.58, 2.996, 10.482], [8.209, 4.13, 6.453], [3.106, 8.949, 5.033], [8.198, 3.839, 12.798], [2.818, 4.798, 13.502], [5.484, 8.707, 9.708], [9.039, 5.279, 14.707], [8.014, 2.541, 6.685], [8.266, 6.064, 8.353], [9.216, 2.862, 11.952], [0.682, 6.831, 7.228], [0.907, 7.991, 6.15], [9.112, 1.314, 12.399], [4.416, 7.736, 10.465], [1.533, 2.036, 8.047], [0.382, 5.116, 11.085], [8.243, 2.182, 8.257], [1.596, 5.035, 10.029], [2.145, 10.183, 7.068], [6.48, 2.259, 6.277], [2.003, 9.836, 10.991], [10.131, 0.107, 7.498], [10.202, 5.732, 6.572], [6.923, 6.242, 13.611], [7.892, 6.78, 5.86], [8.597, 5.654, 6.804], [3.987, 2.076, 7.087], [8.492, 9.428, 5.621], [2.4, 1.245, 14.82], [2.46, 6.006, 14.485], [3.756, 6.517, 9.619], [9.526, 5.61, 10.424], [5.31, 1.259, 6.718], [0.48, 10.253, 5.062], [3.722, 1.928, 9.641], [3.064, 2.584, 8.285], [1.354, 10.389, 9.594], [5.244, 7.154, 11.719], [2.675, 5.5, 8.92], [6.118, 7.583, 13.038], [0.77, 7.682, 12.845], [8.686, 8.261, 18.08], [6.765, 5.468, 20.228], [1.521, 9.299, 22.099], [8.581, 5.66, 18.111], [6.783, 9.29, 18.3], [6.672, 8.468, 16.396], [8.519, 9.299, 22.097], [3.269, 9.384, 18.481], [1.511, 6.932, 19.8], [3.271, 8.973, 23.912], [3.283, 5.434, 20.251], [1.56, 5.542, 18.295], [2.313, 0.7, 17.96], [1.517, 1.326, 21.897], [-0.254, 4.452, 18.458], [-0.27, 5.426, 20.262], [4.901, 5.442, 18.182], [5.02, 4.047, 22.098], [3.564, 9.291, 16.232], [8.521, 4.051, 22.101], [4.965, 6.709, 19.788], [3.33, 0.114, 20.226], [3.27, 1.28, 23.852], [-0.231, 6.532, 23.862], [3.272, 10.412, 22.381], [2.144, 7.57, 13.746], [6.77, 6.531, 23.857], [1.521, 4.051, 22.096], [6.765, 7.941, 19.786], [1.461, 8.504, 18.3], [6.682, 2.654, 20.043], [5.074, 1.525, 19.74], [-0.227, 3.721, 23.911], [3.266, 7.966, 20.019], [5.02, 7.826, 23.488], [-0.231, 10.414, 22.382], [4.79, 7.756, 16.12], [6.769, 3.721, 23.913], [-0.162, 0.461, 20.016], [-0.231, 8.974, 23.911], [8.518, 1.327, 21.901], [3.356, 2.736, 19.904], [3.273, 4.172, 18.379], [5.058, 2.798, 18.032], [1.006, 2.904, 18.711], [8.313, 1.452, 19.825], [8.537, 6.881, 19.762], [8.519, 7.827, 23.488], [8.521, 6.578, 21.903], [3.272, 6.531, 23.86], [5.02, 2.575, 23.487], [5.018, 1.326, 21.901], [-0.23, 1.281, 23.854], [1.773, 1.49, 19.796], [6.768, 8.972, 23.912], [2.781, 3.211, 16.708], [5.018, 6.574, 21.904], [8.245, 0.238, 18.256], [8.52, 2.576, 23.487], [1.519, 7.828, 23.491], [6.684, 0.117, 20.253], [4.995, 8.122, 14.096], [-0.23, 5.166, 22.388], [5.021, 9.297, 22.095], [3.271, 5.164, 22.386], [6.771, 1.28, 23.858], [-0.337, 9.574, 18.404], [6.771, 5.163, 22.386], [1.519, 6.578, 21.906], [1.52, 2.576, 23.483], [6.771, 10.414, 22.384], [3.27, 3.722, 23.911], [4.85, 8.073, 18.157], [2.378, 0.431, 12.108], [0.469, 3.195, 14.274], [3.418, 9.934, 14.034], [9.935, 8.21, 13.552], [6.822, 4.162, 18.445], [10.203, 3.835, 16.522], [6.541, 1.865, 13.376], [7.15, 8.8, 12.825], [-0.052, 10.386, 16.673], [5.104, 0.154, 18.145], [4.153, 1.469, 16.459], [3.538, 6.278, 15.636], [0.923, 1.839, 16.366], [8.933, 9.451, 11.932], [8.83, 3.049, 18.795], [8.839, 7.651, 15.683], [-0.262, 7.996, 20.056], [2.382, 2.709, 13.134]]}, "run_times": ["melt and quench of 2 cells with the learned potential PET-MAD, 64 runs (163 atoms): 2,223 to 6,086 s each on 4 vCPUs (AMD EPYC, Intel Xeon).", "r²SCAN relaxation, 128 runs (163 atoms): 107 to 1,267 s each on 16 vCPUs (AMD EPYC, Intel Xeon).", "HSE06 single point, 4 runs (163 atoms): 440 to 743 s each on 16 vCPUs (AMD EPYC)."]}